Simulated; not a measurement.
{"title": "On fluorinated α-Al₂O₃(0001), with 15.3 F per nm², SiH₂Cl₂ hands one Cl to one Al atom, and leaves with one of the surface's halogen atoms", "sort": "barrier of a ligand exchange", "process": "A model of a step in thermal atomic layer etching. Materials and reagents are varied systematically, so this pair needn't be a known or workable etch.", "equation": "F* + SiH₂Cl₂ → Cl* + SiH₂FCl", "notation": "A star marks what is bound to the surface. Each gas is the one written molecule, though some would condense or form dimers, as those of Al and Ga do strongly.", "surface": "fluorinated α-Al₂O₃(0001), with 15.3 F per nm². The reacting atom is one of the top Al atoms, chosen for its bonds to F. It starts with 3 O and 3 F as neighbours, of which no F is terminal. Only paths that hand the ligand to that atom were searched.", "series": [{"series": "On fluorides and fluorinated surfaces, SiH₂Cl₂ hands one Cl to a metal atom, and leaves with one of the surface's halogen atoms", "what_changes": "the surface", "here": "fluorinated α-Al₂O₃(0001), with 15.3 F per nm²"}, {"series": "On fluorinated α-Al₂O₃(0001), with 15.3 F per nm², a reagent hands one Cl to one Al atom, and leaves with one of the surface's halogen atoms", "what_changes": "the reagent", "here": "SiH₂Cl₂"}, {"series": "On fluorinated α-Al₂O₃(0001), with 15.3 F per nm², a compound of Si hands one Cl to one Al atom, and leaves with one of the surface's halogen atoms", "what_changes": "the ligands that stay", "here": "SiH₂Cl₂"}], "method": {"slab": "The slab was cut from the bulk crystal, with 4 Al–O₃–Al layers, of which the lowest is held. Each outer Al and its three O were replaced by three F. Its back has the same ending, which is held too. For this record DFT relaxed all but the 28 held atoms of the slab's 126 (Al₄₂O₄₂F₄₂), in a periodic cell of 12.58 by 12.58 Å at 120° (1.37 nm²) that is 25 Å high.", "dft": "Plane-wave PAW DFT, with a cutoff of 570 eV (around which the plane waves fade out), the Γ point alone, Gaussian smearing of 0.02 eV and a dipole correction. Each gas is one molecule in a box, at the same cutoff. Structures were converged on r²SCAN+rVV10's own forces, to 0.03 eV/Å unless a doubt says otherwise, by our optimiser, in which a learned potential only chooses the next point. Each energy is then a single point with a search for lower electronic states, magnetic ones included. The values in HSE06-D3(BJ), rev-vdW-DF2, RPBE and ωB97M-V are such single points on r²SCAN+rVV10's structures, and not those methods' own minima or saddles. RPBE has no dispersion term, so can put a state that dispersion binds, as it does a large adsorbed molecule, far too high.", "search": "Paths were searched with the potential PET-MAD (PET-MAD-S 1.6, learned from r²SCAN without spin), with D3(BJ) added. From 32 choices of reacting atoms it relaxed 200 poses with the bonds half made, tried to climb from 27 of them to saddles, and drove the bonds from 20 other starts, and found 45 paths, repeats included. The choices were of these sorts: Si goes to a bridging F of the same Al atom; Si goes to a bridging F that isn't bonded to that Al atom. 3 of the lowest paths were then tried in DFT. The record gives one that runs downhill from the gas if there is one, and otherwise the lowest, preferring those without side reactions. Each saddle has a negative curvature in DFT, and was followed down on both sides. A lower path, or another reaction altogether, may exist. Any barrier between the gas and the path's start wasn't searched for in DFT. Where a path's products lie above its saddle, it was ranked mostly by their energy in the potential. The potential also searched for deeper bound states, from about 30 starts in which the ligand had already passed. By the potential, none was deep enough for its rise to the products to exceed the path's largest.", "zero_point_terms": "They are harmonic, from the vibrations of 17 atoms at and around the reacting bonds, with all the others held.", "warnings": "The optimiser's points go through the program's interface for dynamics, which can warn of a trajectory's energy whenever the search jumps to an unrelated structure. A real change of electronic state at a given structure shows against its single point, and is then listed as a doubt."}, "known_errors": ["This sort missed our check against the temperatures at which chlorosilanes begin to exchange Cl for F on fluoride powders, which tests only an order. Over 14 cases, the path's highest point over the free reagent in r²SCAN+rVV10 put 16 of 22 like pairs (73%) in the measured order, where the mark was 75% and chance gives 50%. No other reagent or sort of surface was tested. Si(CH₃)₄, which doesn't react, lay above SiCl₄ on 5 of the 5 fluorides that have both values, where the mark was 5 of 6. No single step's measured barrier was found.", "A search with twice the effort and another seed led DFT to a highest saddle or a product over 0.1 eV lower in 8 of 28 repeated cases (by up to 1.19 eV), and to another sort of outcome in 3. On bare oxides alone, it found a lower one in 4 of 7. A finer k-mesh changed 14 cases' energies by 0.003 eV on average (0.4% of their mean size), and by at most 0.01.", "Molecules and crystals passed our check of the changes between like cases, against measured or tabulated enthalpies, which include the vibrations that these energies lack. r²SCAN+rVV10's mean errors, with their shares of the enthalpies' mean size, were 0.17 eV (5%) for 19 sublimations of halides, 0.10 eV (9%) for 13 gaseous dimers and adducts, 0.31 eV (33%) for 9 gas reactions that each exchange two to four F for Cl (half of it from InF₃ alone) and 0.33 eV (35%) for 4 reactions that form gaseous acetylacetonates. In the first two groups its values mostly lie above the enthalpies. On r²SCAN+rVV10's structures the four shares were 4, 8, 50 and 52% in HSE06-D3(BJ); 11, 10, 39 and 46% in rev-vdW-DF2; 43, 42, 41 and 53% in RPBE; 4, 5, 35 and 24% in ωB97M-V.", "Energies are electronic ones, extrapolated to no smearing, with no zero-point, thermal or entropy terms and no spin–orbit coupling. They hold for this slab and coverage, and the slab's size wasn't varied for this case."], "doubts": ["Its metal atoms are sixfold, under a closed layer of bridging F, so it's probably far less reactive than a rough fluorinated surface.", "Some of these results are doubtful; see the notes after them."], "reacting_bonds": {"site_and_mechanism": "Si goes to a bridging F of the same Al atom", "bonds_to_form": ["Cl131–Al104", "Si127–F113"], "bonds_to_break": ["Si127–Cl131"], "bonds_free_to_break_or_stay": ["F113–Al95", "F113–Al104"]}, "outcome": "One saddle was found on the path.", "values": [{"quantity": "barrier", "definition": "The energy of the saddle less that of the path's start.", "eV": {"r²SCAN+rVV10": 3.05, "HSE06-D3(BJ)": 3.08, "rev-vdW-DF2": 2.98, "RPBE": 3.39, "ωB97M-V": 2.97}, "agreement": "The slab's 4 methods with dispersion span 0.11 eV, or 4% of r²SCAN+rVV10's value.", "zero_point_term_to_add_eV": {"r²SCAN+rVV10": -0.01}}, {"quantity": "saddle's energy from the gas", "definition": "The energy of the saddle less that of the reactants apart. It's negative where the saddle lies below the gas's level.", "eV": {"r²SCAN+rVV10": 2.78, "HSE06-D3(BJ)": 2.71, "rev-vdW-DF2": 2.74, "RPBE": 3.55, "ωB97M-V": 2.68}, "agreement": "The slab's 4 methods with dispersion agree on the sign, and span 0.10 eV, or 4% of r²SCAN+rVV10's value. RPBE, without dispersion, has the same sign as r²SCAN+rVV10.", "zero_point_term_to_add_eV": {"r²SCAN+rVV10": 0.01}}, {"quantity": "reverse barrier", "definition": "The energy of the saddle less that of the path's end.", "eV": {"r²SCAN+rVV10": 0.96, "HSE06-D3(BJ)": 0.96, "rev-vdW-DF2": 1.14, "RPBE": 1.87, "ωB97M-V": 0.99}, "agreement": "The slab's 4 methods with dispersion span 0.18 eV, or 19% of r²SCAN+rVV10's value.", "zero_point_term_to_add_eV": {"r²SCAN+rVV10": 0.0}}, {"quantity": "largest rise", "definition": "Each method's own largest rise from one state to a later one, between the reactants and the products, among the states that it calculated. In r²SCAN+rVV10 it's from the path's start to the saddle.", "eV": {"r²SCAN+rVV10": 3.05, "HSE06-D3(BJ)": 3.08, "rev-vdW-DF2": 2.98, "RPBE": 3.55, "ωB97M-V": 2.97}, "agreement": "The slab's 4 methods with dispersion span 0.11 eV, or 4% of r²SCAN+rVV10's value.", "zero_point_term_to_add_eV": {"r²SCAN+rVV10": -0.01}}, {"quantity": "adsorption energy", "definition": "The energy of the path's start less that of the reactants apart. It's negative where the gas binds, before it reacts. Only places near the reacting sites were searched.", "eV": {"r²SCAN+rVV10": -0.27, "HSE06-D3(BJ)": -0.38, "rev-vdW-DF2": -0.24, "RPBE": 0.15, "ωB97M-V": -0.29}, "agreement": "The slab's 4 methods with dispersion agree on the sign, and span 0.14 eV, or 52% of r²SCAN+rVV10's value. RPBE, without dispersion, has the opposite sign to r²SCAN+rVV10.", "zero_point_term_to_add_eV": {"r²SCAN+rVV10": 0.02}}, {"quantity": "reaction energy", "definition": "The energy of the products apart less that of the reactants apart. It's negative where the step releases energy. The surface after was relaxed from this path's end, and may not be in its lowest form.", "eV": {"r²SCAN+rVV10": 2.41, "HSE06-D3(BJ)": 2.34, "rev-vdW-DF2": 2.08, "RPBE": 1.59, "ωB97M-V": 2.3}, "agreement": "The slab's 4 methods with dispersion agree on the sign, and span 0.33 eV, or 14% of r²SCAN+rVV10's value. RPBE, without dispersion, has the same sign as r²SCAN+rVV10.", "zero_point_term_to_add_eV": {"r²SCAN+rVV10": -0.02}}, {"quantity": "reaction energy before anything leaves", "definition": "The energy of the path's end less that of the reactants apart.", "eV": {"r²SCAN+rVV10": 1.82, "HSE06-D3(BJ)": 1.75, "rev-vdW-DF2": 1.6, "RPBE": 1.68, "ωB97M-V": 1.69}, "agreement": "The slab's 4 methods with dispersion agree on the sign, and span 0.22 eV, or 12% of r²SCAN+rVV10's value. RPBE, without dispersion, has the same sign as r²SCAN+rVV10.", "zero_point_term_to_add_eV": {"r²SCAN+rVV10": 0.01}}, {"quantity": "desorption energy of what leaves", "definition": "The energy of the products apart less that of the path's end. It includes the surface's relaxation afterwards, and no barrier to it was searched for.", "eV": {"r²SCAN+rVV10": 0.59, "HSE06-D3(BJ)": 0.59, "rev-vdW-DF2": 0.49, "RPBE": -0.09, "ωB97M-V": 0.61}, "agreement": "The slab's 4 methods with dispersion agree on the sign, and span 0.12 eV, or 20% of r²SCAN+rVV10's value. RPBE, without dispersion, has the opposite sign to r²SCAN+rVV10.", "zero_point_term_to_add_eV": {"r²SCAN+rVV10": -0.03}}, {"quantity": "reaction energy once the surface has settled", "definition": "The same equation's energy, with the surface after in the lowest form that a separate search found for the ligand on that atom. It was relaxed by DFT, at a cutoff of 570 eV throughout, and no path to it was calculated. This record's doubts don't cover that form.", "eV": {"r²SCAN+rVV10": 0.7, "rev-vdW-DF2": 0.68, "RPBE": 0.92, "HSE06-D3(BJ)": 0.59, "ωB97M-V": 0.62}, "agreement": "The slab's 4 methods with dispersion agree on the sign, and span 0.11 eV, or 16% of r²SCAN+rVV10's value. RPBE, without dispersion, has the same sign as r²SCAN+rVV10."}], "rate_constants": {"about": "log₁₀ of rates in s⁻¹ over one saddle at one site, by harmonic transition-state theory. Each takes its method's energies, and r²SCAN+rVV10's quantum vibrations of the atoms that the zero-point terms cover, with those under 50 cm⁻¹ raised to that. The spread is that of the methods with dispersion. It isn't the whole error, since tunnelling, other paths, anharmonic motion and the other atoms' entropy are left out. None is given where a barrier is too low for the theory, or from a molecule that the method binds by under 3kT. They haven't been checked against measurements, and aren't rates of growth or etching.", "tables": [{"of": "From the gas over the saddle. It's for a free site and an ideal gas at 1 Torr, and holds while adsorbed molecules mostly desorb again. None is given where they would mostly fill the site.", "rates": [{"celsius": 150, "log10_per_second": {"r²SCAN+rVV10": -32.5, "HSE06-D3(BJ)": -31.6, "rev-vdW-DF2": -32.0, "RPBE": -41.6, "ωB97M-V": -31.3}, "spread_in_decades": 1.2}, {"celsius": 250, "log10_per_second": {"r²SCAN+rVV10": -26.0, "HSE06-D3(BJ)": -25.3, "rev-vdW-DF2": -25.6, "RPBE": -33.3, "ωB97M-V": -25.0}, "spread_in_decades": 1.0}, {"celsius": 350, "log10_per_second": {"r²SCAN+rVV10": -21.5, "HSE06-D3(BJ)": -20.9, "rev-vdW-DF2": -21.2, "RPBE": -27.7, "ωB97M-V": -20.7}, "spread_in_decades": 0.8}]}, {"of": "From the path's start over the saddle. The molecule can desorb instead, so this doesn't rank gases by how readily they react.", "rates": [{"celsius": 150, "log10_per_second": {"r²SCAN+rVV10": -24.2, "HSE06-D3(BJ)": -24.7, "rev-vdW-DF2": -23.4, "RPBE": null, "ωB97M-V": -23.3}, "spread_in_decades": 1.4}, {"celsius": 250, "log10_per_second": {"r²SCAN+rVV10": -17.3, "HSE06-D3(BJ)": -17.6, "rev-vdW-DF2": -16.6, "RPBE": null, "ωB97M-V": -16.6}, "spread_in_decades": 1.0}, {"celsius": 350, "log10_per_second": {"r²SCAN+rVV10": -12.6, "HSE06-D3(BJ)": -12.9, "rev-vdW-DF2": -12.0, "RPBE": null, "ωB97M-V": -12.0}, "spread_in_decades": 0.9}]}, {"of": "Backwards from the path's end over the saddle. The molecule can desorb instead, so this doesn't rank gases by how readily they react.", "rates": [{"celsius": 150, "log10_per_second": {"r²SCAN+rVV10": 0.2, "HSE06-D3(BJ)": 0.1, "rev-vdW-DF2": -2.0, "RPBE": null, "ωB97M-V": -0.2}, "spread_in_decades": 2.2}, {"celsius": 250, "log10_per_second": {"r²SCAN+rVV10": 2.4, "HSE06-D3(BJ)": 2.3, "rev-vdW-DF2": 0.6, "RPBE": null, "ωB97M-V": 2.0}, "spread_in_decades": 1.8}, {"celsius": 350, "log10_per_second": {"r²SCAN+rVV10": 3.8, "HSE06-D3(BJ)": 3.8, "rev-vdW-DF2": 2.3, "RPBE": null, "ωB97M-V": 3.5}, "spread_in_decades": 1.5}]}]}, "states": {"about": "All of these are r²SCAN+rVV10's, unless a key names another method. An atom's number is its place in the cell, and a bonded neighbour is any atom within about 1.3 times the sum of the covalent radii, which at a saddle can be a mere contact. Energies count from the surface before the step, with any arriving gas far away. An imaginary wavenumber is from DFT's curvature along a direction that the optimiser's model gave, so its size is a lower limit. Stiff vibrations are the harmonic ones above 1300 cm⁻¹, of the atoms around the reacting bonds alone. A slab's gap and edges are those of the whole thin slab at its k-points, surface states and underside included, so they aren't the material's own. Where a molecule has no bound empty level, its LUMO is a state of its box. The dipole is the whole cell's, and is positive where its positive end is on top.", "in_order": [{"state": "the surface before the step", "is": "a minimum", "lengths_Å": {"F113–Al95": 1.85, "F113–Al104": 1.76}, "bonded_neighbours_Å": {"Al95": "F110 1.84, F113 1.85, F119 1.85, O81 1.88, O73 1.88, O88 1.88", "Al104": "F113 1.76, F116 1.76, F120 1.76, O79 1.92, O74 1.92, O73 1.92", "F113": "Al104 1.76, Al95 1.85"}, "bader_charges_e": {"Al95": 2.62, "Al104": 2.62, "F113": -0.89}, "gap_eV": {"r²SCAN+rVV10": 7.71, "HSE06-D3(BJ)": 8.7}, "band_edges_from_the_vacuum_eV": {"r²SCAN+rVV10": {"highest_filled": -9.32, "lowest_empty": -1.61}, "HSE06-D3(BJ)": {"highest_filled": -10.19, "lowest_empty": -1.5}}, "dipole_e_Å": -0.04}, {"state": "the arriving gas", "is": "a molecule of SiH₂Cl₂", "lengths_Å": {"Si127–Cl131": 2.04}, "stiff_vibrations_per_cm": [2267, 2280], "bonded_neighbours_Å": {"Si127": "H128 1.47, H129 1.47, Cl130 2.04, Cl131 2.04", "Cl131": "Si127 2.04"}, "bader_charges_e": {"Si127": 2.91, "Cl131": -0.78}, "homo_lumo_gap_eV": {"r²SCAN+rVV10": 7.38, "HSE06-D3(BJ)": 8.02}}, {"state": "the path's start", "is": "a minimum", "energy_eV": -0.27, "lengths_Å": {"Cl131–Al104": 3.82, "Si127–F113": 3.39, "Si127–Cl131": 2.04, "F113–Al95": 1.85, "F113–Al104": 1.76}, "stiff_vibrations_per_cm": [2267, 2290], "bonded_neighbours_Å": {"Al95": "F119 1.84, F110 1.84, F113 1.85, O81 1.88, O73 1.88, O88 1.88", "Al104": "F120 1.76, F116 1.76, F113 1.76, O73 1.92, O79 1.92, O74 1.92", "F113": "Al104 1.76, Al95 1.85", "Si127": "H128 1.47, H129 1.47, Cl130 2.04, Cl131 2.04", "Cl131": "Si127 2.04"}, "bader_charges_e": {"Al95": 2.62, "Al104": 2.62, "F113": -0.89, "Si127": 2.91, "Cl131": -0.77, "sum over the atoms from the gas": 0.02}, "gap_eV": {"r²SCAN+rVV10": 6.48, "HSE06-D3(BJ)": 7.22}, "dipole_e_Å": 0.0}, {"state": "the saddle", "is": "a saddle", "energy_eV": 2.78, "lengths_Å": {"Cl131–Al104": 2.28, "Si127–F113": 1.84, "Si127–Cl131": 2.59, "F113–Al95": 2.47, "F113–Al104": 1.86}, "angles_deg": {"Si127–Cl131–Al104": 82, "F113–Al104–Cl131": 83, "Cl131–Si127–F113": 75, "Al95–F113–Si127": 130, "Al104–F113–Si127": 120}, "imaginary_wavenumber_per_cm": 132, "stiff_vibrations_per_cm": [2301, 2347], "bonded_neighbours_Å": {"Al95": "O73 1.77, O81 1.82, O88 1.85, F119 1.85, F110 1.85", "Al104": "F116 1.70, F120 1.72, F113 1.86, O79 2.00, Cl131 2.28", "F113": "Si127 1.84, Al104 1.86", "Si127": "H128 1.46, H129 1.47, F113 1.84, Cl130 2.03, Cl131 2.59", "Cl131": "Al104 2.28, Si127 2.59"}, "bader_charges_e": {"Al95": 2.61, "Al104": 2.61, "F113": -0.93, "Si127": 2.92, "Cl131": -0.74}, "gap_eV": {"r²SCAN+rVV10": 5.71, "HSE06-D3(BJ)": 6.58}, "dipole_e_Å": 0.16, "other_bonds_since_the_reactants": "O73–Al104 and O74–Al104 parted"}, {"state": "the path's end", "is": "a minimum", "energy_eV": 1.82, "lengths_Å": {"Cl131–Al104": 2.08, "Si127–F113": 1.66, "Si127–Cl131": 3.61, "F113–Al95": 3.8, "F113–Al104": 2.03}, "stiff_vibrations_per_cm": [2311, 2351], "bonded_neighbours_Å": {"Al95": "O73 1.74, O81 1.82, O88 1.86, F119 1.86, F110 1.87", "Al104": "F116 1.70, F120 1.71, F114 1.91, F113 2.03, Cl131 2.08", "F113": "Si127 1.66, Al104 2.03", "Si127": "H128 1.46, H129 1.47, F113 1.66, Cl130 2.02", "Cl131": "Al104 2.08"}, "bader_charges_e": {"Al95": 2.6, "Al104": 2.6, "F113": -0.9, "Si127": 2.99, "Cl131": -0.8}, "gap_eV": {"r²SCAN+rVV10": 6.14, "HSE06-D3(BJ)": 7.26}, "dipole_e_Å": 0.68, "other_bonds_since_the_reactants": "Al104–F114 formed, and O73–Al104, O74–Al104 and O79–Al104 parted"}, {"state": "the surface after the step", "is": "a minimum", "lengths_Å": {"Cl131–Al104": 2.05}, "bonded_neighbours_Å": {"Al95": "O73 1.75, O81 1.82, O88 1.86, F119 1.86, F110 1.86", "Al104": "F116 1.69, F120 1.71, F114 1.78, Cl131 2.05", "Cl131": "Al104 2.05"}, "bader_charges_e": {"Al95": 2.61, "Al104": 2.59, "Cl131": -0.8}, "gap_eV": {"r²SCAN+rVV10": 6.49, "HSE06-D3(BJ)": 7.53}, "band_edges_from_the_vacuum_eV": {"r²SCAN+rVV10": {"highest_filled": -8.23, "lowest_empty": -1.74}, "HSE06-D3(BJ)": {"highest_filled": -9.15, "lowest_empty": -1.62}}, "dipole_e_Å": 0.34, "other_bonds_since_the_reactants": "Al104–F114 formed, and O73–Al104, O74–Al104, O79–Al104 and Al92–F114 parted"}, {"state": "the leaving gas", "is": "a molecule of SiH₂ClF", "lengths_Å": {"Si127–F113": 1.59}, "stiff_vibrations_per_cm": [2272, 2284], "bonded_neighbours_Å": {"F113": "Si127 1.59", "Si127": "H128 1.47, H129 1.47, F113 1.59, Cl130 2.04"}, "bader_charges_e": {"F113": -0.87, "Si127": 3.02}, "homo_lumo_gap_eV": {"r²SCAN+rVV10": 7.66, "HSE06-D3(BJ)": 8.25}}]}, "structures": {"about": "Positions in Å of the reacting groups and the atoms that hold them, with the vacuum along +z. The minima and saddles are r²SCAN+rVV10's. The slab is periodic in its plane, so two bonded atoms may be printed a cell apart.", "the path's start": "O73 1.11 0.96 10.24; O74 0.28 -1.44 10.24; O79 -1.39 0.48 10.24; O81 3.87 1.67 10.24; O88 3.10 -1.07 10.24; Al95 2.70 0.52 11.16; Al104 0.00 0.00 11.48; F110 2.56 1.96 12.31; F113 1.52 -0.32 12.31; F114 -2.97 1.24 12.31; F116 -1.03 -1.16 12.30; F119 4.01 -0.08 12.30; F120 -0.48 1.47 12.31; Si127 1.58 -1.22 15.58; H128 1.62 -2.25 14.52; H129 1.51 -1.80 16.93; Cl130 3.25 -0.07 15.44; Cl131 -0.09 -0.07 15.30", "the saddle": "O73 1.15 0.97 10.24; O74 0.28 -1.51 10.25; O79 -1.41 0.47 10.43; O81 3.89 1.68 10.21; O88 3.08 -1.08 10.23; Al95 2.69 0.56 11.00; Al104 -0.51 0.13 12.19; F110 2.54 1.91 12.26; F113 1.20 -0.39 12.72; F114 -2.93 1.31 12.31; F116 -1.27 -1.39 12.30; F119 3.86 -0.10 12.28; F120 -0.39 1.84 12.20; Si127 1.52 -0.77 14.49; H128 2.81 -1.36 14.12; H129 0.68 -1.84 15.03; Cl130 2.08 0.82 15.61; Cl131 -0.84 0.29 14.43", "the path's end": "O73 1.16 1.00 10.20; O74 0.29 -1.51 10.22; O79 -1.47 0.51 10.18; O81 3.90 1.69 10.23; O88 3.08 -1.08 10.22; Al95 2.67 0.57 10.97; Al104 -1.40 0.28 13.28; F110 2.53 1.91 12.26; F113 0.44 -0.25 13.94; F114 -2.90 1.08 12.39; F116 -1.30 -1.16 12.40; F119 3.70 -0.16 12.33; F120 -0.54 1.48 12.41; Si127 0.98 -1.44 14.97; H128 2.20 -1.94 14.35; H129 -0.14 -2.38 15.09; Cl130 1.37 -0.51 16.72; Cl131 -2.18 0.30 15.21"}, "notes_on_the_results": {"doubts": ["By the surface after the step, Al104 has lost 3 further bonds and risen 1.8 Å. So this path also pulls that atom from its site, and says little about the step at a more open one.", "This path leaves the surface 1.71 eV above its lowest form, so its reaction energy, and any rise to its products, overstate what the exchange has to cost."]}, "run_times": ["search for a molecule's low forms with the learned potential OrbMol-v2, 2 runs (5 atoms): 20 s each on 8 vCPUs (AMD EPYC).", "search for the step's paths with the learned potential PET-MAD and D3(BJ) (131 atoms): 1,810 s on 16 vCPUs (Intel Xeon).", "r²SCAN+rVV10 relaxation, with the learned potential PET-MAD choosing the steps, 5 runs (126 to 131 atoms): 31 to 247 s each on 16 vCPUs (AMD EPYC, Intel Xeon).", "r²SCAN+rVV10 single point, with a search for lower electronic states, 8 runs (126 to 131 atoms): 44 to 114 s each on 16 vCPUs (AMD EPYC, Intel Xeon).", "r²SCAN+rVV10 relaxation of a molecule in the DFT code, with the learned potential PET-MAD choosing the steps, 3 runs (5 atoms): 19 to 30 s each on 8 vCPUs (AMD EPYC, Intel Xeon).", "r²SCAN+rVV10 single point of a molecule in the DFT code, with a search for lower electronic states, 5 runs (5 atoms): 27 to 54 s each on 8 vCPUs (AMD EPYC, AMD EPYC 9755, Intel Xeon).", "r²SCAN+rVV10 search for saddles and their ends in the DFT code, with the learned potential PET-MAD choosing the steps (131 atoms): 1,221 s on 16 vCPUs (Intel Xeon).", "rev-vdW-DF2 single point of a molecule in the DFT code, with a search for lower electronic states, 4 runs (5 atoms): 27 to 42 s each on 8 vCPUs (AMD EPYC, Intel Xeon).", "RPBE single point of a molecule in the DFT code, with a search for lower electronic states, 4 runs (5 atoms): 16 to 26 s each on 8 vCPUs (AMD EPYC, Intel Xeon).", "HSE06-D3(BJ) single point of a molecule in the DFT code, with a search for lower electronic states, 4 runs (5 atoms): 33 to 54 s each on 8 vCPUs (AMD EPYC, Intel Xeon).", "ωB97M-V single point of a molecule in the DFT code, with a search for lower electronic states, 3 runs (5 atoms): 57 to 140 s each on 8 vCPUs (AMD EPYC, Intel Xeon).", "rev-vdW-DF2 single point, with a search for lower electronic states, 2 runs (126 atoms): 33 to 46 s each on 16 vCPUs (AMD EPYC).", "RPBE single point, with a search for lower electronic states, 2 runs (126 atoms): 21 to 27 s each on 16 vCPUs (AMD EPYC).", "HSE06-D3(BJ) single point, with a search for lower electronic states, 2 runs (126 atoms): 12 to 15 s each on one H200.", "ωB97M-V single point, with a search for lower electronic states, 2 runs (126 atoms): 25 to 28 s each on one H200.", "rev-vdW-DF2 single points on 4 structures in the DFT code, with a search for lower electronic states (131 atoms): 299 s on 16 vCPUs (Intel Xeon).", "RPBE single points on 4 structures in the DFT code, with a search for lower electronic states (131 atoms): 101 s on 16 vCPUs (AMD EPYC).", "HSE06-D3(BJ) single points on 4 structures in the DFT code, with a search for lower electronic states (131 atoms): 54 s on one H100.", "ωB97M-V single points on 4 structures in the DFT code, with a search for lower electronic states (131 atoms): 108 s on one H100.", "r²SCAN+rVV10 force constants by finite differences in the DFT code, 5 runs (126 to 131 atoms): 816 to 2,213 s each on 16 vCPUs (AMD EPYC, Intel Xeon).", "r²SCAN+rVV10 force constants by finite differences in the DFT code, 2 runs (5 atoms): 124 to 200 s each on 8 vCPUs (AMD EPYC, Intel Xeon).", "search for bound states with the learned potential PET-MAD and D3(BJ) (131 atoms): 240 s on 16 vCPUs (Intel Xeon).", "search for low forms with the learned potential PET-MAD and D3(BJ) (126 atoms): 1,350 s on 16 vCPUs (AMD EPYC).", "r²SCAN+rVV10 relaxation of a molecule in the DFT code, with the learned potential OrbMol-v2 choosing the steps, 2 runs (5 atoms): 23 to 64 s each on 16 vCPUs (AMD EPYC, Intel Xeon).", "a run of the DFT code that needed more memory (5 atoms): 76 s on 8 vCPUs (AMD EPYC).", "ωB97M-V single point of a molecule in the DFT code, with a search for lower electronic states (5 atoms): 22 s on one H100."]}